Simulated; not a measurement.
{"formula": "Rb4GaBr7", "space_group": "C2", "property": "Bader charges", "method": {"name": "r²SCAN+rVV10, with Bader's analysis of the density", "program": "our DFT code", "known_error": "In our tests on over 100 crystals, our DFT code's and VASP's mean charges of an element differed by 0.01 e in the median, and by about 0.3 e at most, in perchlorates, where our DFT code's match a calculation with all the electrons."}, "notes": ["Sites are numbered by element in the order of the structure's list, and are given only where an element's atoms differ by 0.05 e or more.", "A Bader charge is not an oxidation state: in a salt it's usually smaller, and in an alloy it also counts how the atoms share the space.", "Our own script averages the atoms' charges, and gives any maximum of the density on a bond between two like atoms of a non-metal or metalloid to those atoms.", "The remaining notes are on the crystal's structure and ground state.", "The gap of a halide in r²SCAN+rVV10 is typically 25 to 35% too narrow, by our tests."], "structure": {"cell": {"a": 14.531, "b": 6.832, "c": 10.135, "beta": 118.89}, "sites": [["Rb", "4c", 0.1293, 0, 0.8153], ["Rb", "4c", 0.1446, 0.5075, 0.5046], ["Ga", "2a", 0, 0.5137, 0], ["Br", "2a", 0, 0.1745, 0], ["Br", "4c", 0.1009, 0.5038, 0.8221], ["Br", "4c", 0.1225, 0.0104, 0.4754], ["Br", "4c", 0.1398, 0.6959, 0.1774]], "relaxed_in": "r²SCAN+rVV10", "starting_structure": "a calculated one from the Alexandria database"}, "values": {"mean_charges_e": {"Rb": 0.85, "Ga": 1.41, "Br": -0.69}, "charges_of_unlike_sites_e": {"Br1": -0.54, "Br2": -0.76, "Br3": -0.83, "Br4": -0.55}, "mean_basin_volumes_Å3": {"Rb": 29.5, "Ga": 12.2, "Br": 42.0}}, "ground_state": {"method": "r²SCAN+rVV10", "program": "our DFT code", "energy_above_hull_meV_per_atom": 72, "magnetic_order": "none"}, "notes_on_the_results": {"notes": ["The basins leave out 4% of the cell, where the density is under 0.001 electrons per bohr³."]}, "run_times": {"this_property": ["Our DFT code, r²SCAN+rVV10 single point with Bader charges (12 atoms, 100 k-points): 14 s on 16 vCPUs (AMD EPYC)."]}}